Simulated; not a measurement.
{"formula": "Rb2Tl2Se3", "space_group": "C2/m", "property": "effective masses", "method": {"name": "r²SCAN+rVV10 without spin–orbit coupling or phonons, as the bare bands' conductivity masses, averaged over each edge's carriers at 300 K", "program": "The DFT code and BoltzTraP2 26.3.1", "known_error": "In our tests against HSE06 with spin–orbit coupling, r²SCAN's mean masses were 8% off for the electrons of 12 semiconductors and 13% off for the holes of nine, which were mostly too light."}, "notes": ["A carrier's mass is the harmonic mean over directions.", "The distance to the next band is the least at one k-point, among the states within 0.1 eV of the edge.", "Spin–orbit coupling on its heavy atoms can change the masses markedly.", "Coordinates of k are in the reciprocal axes of the conventional cell."], "caution": "The crystal's structure or ground state is in some doubt; see the notes after the results.", "structure": {"cell": {"a": 16.483, "b": 4.578, "c": 7.827, "beta": 115.8}, "sites": [["Rb", "4i", 0.3962, 0, 0.1591], ["Tl", "4i", 0.1698, 0, 0.2998], ["Se", "2a", 0, 0, 0], ["Se", "4i", 0.2161, 0, 0.6935]], "relaxed_in": "r²SCAN+rVV10", "starting_structure": "a calculated one from the Alexandria database"}, "values": {"electron_mass_mₑ": 0.58, "electron_masses_by_direction_mₑ": {"along b": 0.31, "at 26° from the normal to the ab plane": 0.69, "at 6° from [10−1]": 2.0}, "electron_density_of_states_mass_mₑ": 1.1, "effective_density_of_conduction_states_at_300_K_per_cm3": 3.1e+19, "conduction_bottom_at": "near k = (0.25, 0, 0.08)", "distance_to_the_next_conduction_band_eV": 1.76, "hole_mass_mₑ": 1.1, "hole_masses_by_direction_mₑ": {"at 28° from the normal to the ab plane": 0.64, "along b": 1.0, "at 8° from [10−1]": 11}, "hole_density_of_states_mass_mₑ": 3.7, "effective_density_of_valence_states_at_300_K_per_cm3": 1.8e+20, "valence_top_at": "near k = (0.75, 0.23, 0.1)", "distance_to_the_next_valence_band_eV": 0.89}, "ground_state": {"method": "r²SCAN+rVV10", "program": "dft", "energy_above_hull_meV_per_atom": 74, "magnetic_order": "none"}, "notes_on_the_results": {"notes": ["The remaining notes are on the crystal's structure and ground state.", "In r²SCAN+rVV10, a gap as narrow as this crystal's is often half the real one, or less."]}, "run_times": {"this_property": ["r²SCAN+rVV10 single point with band energies, 6 runs (7 atoms, 96 k-points): from 3 s (bands at 60 k-points) to 23 s (bands at 320 k-points) on 16 vCPUs, summing to 71 s.", "r²SCAN+rVV10 single point with band energies (7 atoms, 96 k-points, bands at 2 k-points): 16 s on 4 vCPUs (Intel Xeon).", "BoltzTraP2, band interpolation and Boltzmann transport (7 atoms, 2 bands, 748 irreducible k-points): 34 s on 4 vCPUs (AMD EPYC).", "Together these used 22 vCPU-minutes."]}}